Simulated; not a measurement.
{"formula": "CsRb2IrF6", "space_group": "Pmmn", "property": "Bader charges", "method": {"name": "r²SCAN, with Bader's analysis of the density", "program": "our DFT code", "known_error": "In our tests on over 100 crystals, our DFT code's and VASP's mean charges of an element differed by 0.01 e in the median, and by about 0.3 e at most, in perchlorates, where our DFT code's match a calculation with all the electrons."}, "notes": ["A Bader charge is not an oxidation state: in a salt it's usually smaller, and in an alloy it also counts how the atoms share the space.", "Our own script averages the atoms' charges, and gives any maximum of the density on a bond between two like atoms of a non-metal or metalloid to those atoms.", "The values leave out spin–orbit coupling.", "The remaining notes are on the crystal's structure and ground state.", "In our tests on compounds of Rh, Ir, Pd, Pt or Au with oxygen or a halogen, the gap in r²SCAN was typically 30 to 50% narrower than HSE06's, which may itself be too wide.", "With spin–orbit coupling a gap in r²SCAN is usually too narrow, so it needn't be nearer the real one than the gap without."], "values": {"mean_charges_e": {"Cs": 0.93, "Rb": 0.91, "Ir": 1.68, "F": -0.74}, "mean_basin_volumes_Å3": {"Cs": 35.8, "Rb": 25.6, "Ir": 13.7, "F": 15.5}}, "structure": {"origin_choice": 2, "cell": {"a": 6.028, "b": 9.223, "c": 7.759}, "sites": [["Cs", "2a", 0.25, 0.25, 0.1657], ["Rb", "4e", 0.25, 0.0394, 0.6652], ["Ir", "2b", 0.25, 0.75, 0.3251], ["F", "4e", 0.25, 0.5312, 0.3223], ["F", "4f", 0.5129, 0.25, 0.8574], ["F", "4f", 0.519, 0.25, 0.485]], "relaxed_in": "r²SCAN", "starting_structure": "a calculated one from the Alexandria database"}, "ground_state": {"method": "r²SCAN", "program": "our DFT code", "energy_above_hull_meV_per_atom": 34, "magnetic_order": "none"}, "notes_on_the_results": {"notes": ["The basins leave out 10% of the cell, where the density is under 0.001 electrons per bohr³."]}, "run_times": {"this_property": ["Our DFT code, r²SCAN single point with Bader charges (20 atoms, 90 k-points): 41 s on 4 vCPUs (Intel Xeon)."]}}